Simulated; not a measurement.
{"fragment": "Si", "formula": "Si", "face": "NbSi₂(10-12)", "about": "Part of a network of reactions for the thermal atomic layer deposition of NbSi2 on itself. The slab was cut from the crystal at rev-vdW-DF2's lattice (a = 4.810, c = 6.607 Å), and is 7.6 Å thick, with its lowest 52% of atoms held and Si outermost. In rev-vdW-DF2 it had the lowest surface energy, by only 1 to 3%, of 24 endings of 6 low-index faces that aren't polar, each in its smallest cell, at chemical potentials midway between those of the film's equilibria with its two neighbouring solids. In rev-vdW-DF2's tests of this slab with Cl, CO and an adatom, a finer k-mesh than the energies' moved an energy of adsorption by up to 0.006 eV (0.5%), a wider cell (where the site was the same) by 0.01 eV (1.0%), and more held layers by 0.03 eV (2.5%), where the percentages are of those energies' mean size.", "method": "Plane-wave PAW DFT. rev-vdW-DF2 made the structures and vibrations, from starts that learned potentials proposed, and r²SCAN+rVV10, optB88-vdW and RPBE are single points on those structures. optB88-vdW is close kin to rev-vdW-DF2, so their agreement shows little, and RPBE has no dispersion, so it binds large fragments too weakly. A star marks what is adsorbed. Each fragment is alone in its cell on a clean face, where a film that grows is crowded and rough. Energies are electronic, with no zero-point energy unless they say so. The slab is Nb27Si60, with its lowest 45 atoms held, in a cell of 1.53 nm² by 22.5 Å, with a dipole correction. Its k-mesh is 2×2 shifted for structures and 3×3 shifted for energies, which are extrapolated from a Gaussian smearing of 0.2 eV. Each energy had a search for lower electronic states. rev-vdW-DF2's also tested for a magnet, and the other methods have spin only where it found one. Free molecules and solids were relaxed in rev-vdW-DF2 too, in cells and meshes of their own, and each method has one cutoff for them and the slab. Atoms count as bonded within 1.22 times the sum of their covalent radii plus 0.1 Å, and hollows of different stacking aren't told apart. Wavenumbers are with the slab held still, so by the reduced mass the stretch of a bond to one of its atoms is too low, by up to about half where that atom is much the lighter.", "search": "The learned potential PET-MAD relaxed 32 starts, which were made by docking it at random sites. Another learned potential relaxed 48 more starts. DFT relaxed 5 of the proposed structures.", "known_errors": ["Against 9 binding energies of H, O and small molecules on Ru, Rh and Ir, derived from measurements, the mean absolute error was 0.33 eV (29% of the mean size) in rev-vdW-DF2, 0.49 (43%) in r²SCAN+rVV10, 0.33 (29%) in optB88-vdW and 0.29 (25%) in RPBE. In rev-vdW-DF2, all of them were too strong. RPBE's error is mostly that of NH₃ and two alkanes, which it binds too weakly or not at all. In rev-vdW-DF2, 7 differences between them of over 0.2 eV (0.61 on average) were 25% off, and 100% had the right sign. So rev-vdW-DF2 missed our pass mark (0.2 eV and 25%, with differences under 50% off and 85% right in sign). Trends between faces are barely tested. No measured case had a halogen, a precursor or a large ligand, or was on Mo or a compound.", "No measured case had B, Si, P, a bare cluster or a C–C scission, and the error in an energy of formation grows with each atom.", "A random 75 early fragments were searched again, about three times as hard and from another seed. In rev-vdW-DF2 that found a state over 0.1 eV lower (3% of a mean formation energy) in 6 of them, by at most 0.8 eV. The larger ones among them had had about 50 to 65 starts on PET-MAD, where later ones have 112."], "formation_energy_eV": {"reaction": "SiH4(g) → Si* + 2 H2(g)", "rev-vdW-DF2": -0.33, "r²SCAN+rVV10": -0.24, "optB88-vdW": -0.25, "RPBE": -0.14, "range": "0.19 eV, 79% of their mean size (0.09 eV without RPBE)", "signs": "agree"}, "in_rev-vdW-DF2": {"bonded": "Si to 1 Nb and 3 Si", "bonds_to_the_slab_Å": {"Si1–Si(s)": [2.33, 2.43, 2.52], "Si1–Nb(s)": [2.86]}, "bader_charge_e": 0.04, "work_function_eV": {"clean": 4.98, "with_it": 5.04}, "d_band_centre_of_the_bonded_atoms_when_clean_eV": 0.59, "largest_move_of_a_slab_atom_Å": 0.59, "wavenumbers_cm-1": "202 241 292", "poses_and_their_eV_above_it_on_the_structures_mesh": [["Si to 2 Nb and 3 Si", 0.0], ["Si to 1 Nb and 3 Si", 0.0], ["Si to 3 Nb and 3 Si", 0.06], ["Si to 2 Nb and 2 Si", 0.26]], "structure_Å": "Si1 0.00 0.00 0.99; Nb(s) 0.96 0.71 -1.61; Si(s) -1.62 -0.48 -0.62; Si(s) 1.55 -1.50 -0.31; Si(s) -0.41 2.24 0.13"}, "run_times": ["a search for a fragment's poses with the learned potential PET-MAD (88 atoms): 60 s on 16 vCPUs (AMD EPYC).", "relaxations with a learned potential, and not DFT (88 atoms): 3 s on one shared H100.", "rev-vdW-DF2 relaxation of a slab, 6 runs (87 to 88 atoms): 33 to 72 s each on 16 vCPUs (AMD EPYC).", "rev-vdW-DF2 single point on a slab, with a search for lower electronic states, 4 runs (87 to 88 atoms): 16 to 177 s each on 16 vCPUs (AMD EPYC).", "r²SCAN+rVV10 single point on a slab, with a search for lower electronic states, 2 runs (87 to 88 atoms): 93 to 126 s each on 16 vCPUs (AMD EPYC).", "optB88-vdW single point on a slab, with a search for lower electronic states, 2 runs (87 to 88 atoms): 30 to 36 s each on 16 vCPUs (AMD EPYC).", "RPBE single point on a slab, with a search for lower electronic states, 2 runs (87 to 88 atoms): 31 to 36 s each on 16 vCPUs (AMD EPYC).", "rev-vdW-DF2 force constants of an adsorbate by finite differences in the DFT code (88 atoms): 62 s on 16 vCPUs (AMD EPYC)."]}